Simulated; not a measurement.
{"formula": "C8H8CuF6N4Sb", "space_group": "P-1", "property": "Bader charges", "method": {"name": "r²SCAN+rVV10, with Bader's analysis of the density", "program": "our DFT code", "known_error": "In our tests on over 100 crystals, our DFT code's and VASP's mean charges of an element differed by 0.01 e in the median, and by about 0.3 e at most, in perchlorates, where our DFT code's match a calculation with all the electrons."}, "notes": ["A Bader charge is not an oxidation state: in a salt it's usually smaller, and in an alloy it also counts how the atoms share the space.", "Our own script averages the atoms' charges, and gives any maximum of the density on a bond between two like atoms of a non-metal or metalloid to those atoms.", "The values leave out spin–orbit coupling.", "The remaining notes are on the crystal's structure and ground state.", "r²SCAN+rVV10 puts Cu's and Ag's filled d levels too high, so such a compound's gap is typically 0.6 to 1.1 eV too narrow, and can close."], "caution": "The crystal's structure or ground state is in some doubt; see the notes after the results.", "structure": {"cell": {"a": 7.677, "b": 8.329, "c": 10.551, "alpha": 87.17, "beta": 85.87, "gamma": 68.04}, "sites": [["Cu", "2i", 0.2191, 0.0777, 0.2595], ["Sb", "2i", 0.0452, 0.6892, 0.2088], ["C", "2i", 0.1029, 0.6903, 0.6079], ["C", "2i", 0.1677, 0.7461, 0.8059], ["C", "2i", 0.2832, 0.5673, 0.5929], ["C", "2i", 0.3478, 0.6221, 0.7887], ["C", "2i", 0.3852, 0.1614, 0.0285], ["C", "2i", 0.4375, 0.8792, 0.4665], ["C", "2i", 0.515, 0.1302, 0.9264], ["C", "2i", 0.56, 0.8478, 0.5623], ["N", "2i", 0.0441, 0.7798, 0.7152], ["N", "2i", 0.3689, 0.0315, 0.1034], ["N", "2i", 0.3755, 0.0322, 0.4034], ["N", "2i", 0.407, 0.5315, 0.6827], ["H", "2i", 0.0039, 0.7176, 0.534], ["H", "2i", 0.1202, 0.8178, 0.8926], ["H", "2i", 0.2904, 0.292, 0.0497], ["H", "2i", 0.3896, 0.7807, 0.4372], ["H", "2i", 0.3279, 0.4989, 0.5044], ["H", "2i", 0.446, 0.5938, 0.8631], ["H", "2i", 0.5258, 0.2355, 0.8659], ["H", "2i", 0.6098, 0.7243, 0.6129], ["F", "2i", 0.0537, 0.1201, 0.9047], ["F", "2i", 0.0857, 0.4305, 0.8654], ["F", "2i", 0.1588, 0.2107, 0.6715], ["F", "2i", 0.1497, 0.4985, 0.3225], ["F", "2i", 0.1801, 0.8073, 0.2855], ["F", "2i", 0.2546, 0.5917, 0.0917]], "relaxed_in": "r²SCAN+rVV10", "starting_structure": "a measured one from the Crystallography Open Database"}, "values": {"mean_charges_e": {"Cu": 0.82, "Sb": 3.39, "C": 0.54, "N": -1.29, "H": 0.12, "F": -0.73}, "mean_basin_volumes_Å3": {"Cu": 14.4, "Sb": 8.2, "C": 10.0, "N": 14.2, "H": 5.7, "F": 16.6}}, "ground_state": {"method": "r²SCAN+rVV10", "program": "our DFT code", "energy_above_hull_meV_per_atom": 233, "magnetic_order": "none"}, "notes_on_the_results": {"notes": ["The basins leave out 2% of the cell, where the density is under 0.001 electrons per bohr³.", "The remaining notes are on the crystal's structure and ground state.", "The crystal's relaxation moved far from the starting structure.", "Its volume ends 5% smaller than in the measured structure from which it began. The calculation leaves out thermal and zero-point expansion."]}, "run_times": {"this_property": ["Our DFT code, r²SCAN+rVV10 single point with Bader charges (56 atoms, 75 k-points): 54 s on 16 vCPUs (AMD EPYC)."]}}